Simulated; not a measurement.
{"formula": "Ca3ThPu2N6", "space_group": "C2/m", "property": "magnetic ground state among collinear orders", "method": {"name": "r²SCAN", "program": "dft", "known_error": "On compounds of Ce, Yb and the actinides in our tests, it told rightly whether a magnet has a net moment or is an antiferromagnet in 29 of 41, and gave moments to 30 of 43 that have no magnetic order."}, "notes": ["The moments are spins alone, and a site's is that within a sphere whose radius is about 0.4 of its atom's shortest bond.", "A label such as N1 counts that element's sites, in the structure's order.", "The values with spin–orbit coupling rest on a further run, with no atom moved and the spins started along c. All the others leave it out. A small change in an actinide's spin doesn't show that the coupling matters little.", "A partly filled 5f shell has several states in r²SCAN, and a calculation can end in one that is up to 0.1 eV per atom above the lowest, with another gap and another ranking of the magnetic orders.", "The moments on plutonium are the spins alone, without the orbital moment, which opposes the spin and is usually as large or larger. The real moments on plutonium, and their order, may be quite different, or they may vanish.", "r²SCAN puts the filled 5f levels of plutonium too high and the empty ones too low, so the real gap may be much wider than r²SCAN's."], "caution": "Some of these results are doubtful; see the notes after them.", "structure": {"cell": {"a": 15.427, "b": 3.555, "c": 7.042, "beta": 102.56}, "sites": [["Ca", "2a", 0, 0, 0], ["Ca", "4i", 0.3316, 0, 0.6678], ["Th", "2c", 0, 0, 0.5], ["Pu", "4i", 0.3323, 0, 0.1628], ["N", "4i", 0.1647, 0, 0.6083], ["N", "4i", 0.174, 0, 0.0632], ["N", "4i", 0.4935, 0, 0.2577]], "relaxed_in": "r²SCAN", "starting_structure": "a calculated one from the Alexandria database"}, "values": {"magnetic_order": "ferromagnetic", "kind_of_order_is_decided_in_this_method": false, "net_moment_μB_per_formula_unit": 8.0, "magnetisation_T": 0.49, "site_moments_μB": {"Pu": 3.73, "N1": -0.11, "N2": -0.14, "N3": -0.03}, "with_spin_orbit": {"sizes_of_spin_moments_μB": {"Pu": 3.53}, "net_spin_moment_μB_per_formula_unit": 7.7}, "without_it_on_the_same_k_points": {"sizes_of_spin_moments_μB": {"Pu": 3.73}, "net_spin_moment_μB_per_formula_unit": 8.0}, "list_of_orders": [{"order": "parallel spins", "energy_meV_per_magnetic_atom": 0}, {"order": "spins opposed in none of the Pu–Pu pairs at 3.51 Å, all at 6.10 Å and none at 6.12 Å", "energy_meV_per_magnetic_atom": 0.7}, {"order": "spins opposed in none of the Pu–Pu pairs at 3.51 Å, none at 6.10 Å and all at 6.12 Å", "energy_meV_per_magnetic_atom": 1.0}, {"order": "spins opposed in none of the Pu–Pu pairs at 3.51 Å, all at 6.10 Å and all at 6.12 Å", "energy_meV_per_magnetic_atom": 1.6}, {"order": "spins opposed in all of the Pu–Pu pairs at 3.51 Å, all at 6.10 Å and all at 6.12 Å", "energy_meV_per_magnetic_atom": 10.6}]}, "ground_state": {"method": "r²SCAN", "program": "dft", "energy_above_hull_meV_per_atom": 13}, "notes_on_the_results": {"notes": ["By their coarse meshes of k-points, the list's energies can be several meV off.", "The magnetic order is undecided, since the lowest states are too close to rank with confidence. One of them has opposed spins and no net moment, and the values are for another.", "This is the lowest state found from 13 collinear starts. The list's distances and energies, per Pu, are from rougher runs with fewer k-points, on the structure relaxed from parallel spins. With the full k-points, and relaxed only where that promised a gain, the best other state lies 0.9 meV per Pu higher. The gap depends on the order: in r²SCAN and on the same k-points, another state, with opposed spins and no net moment, has a gap that is 0.25 eV wider. The list leaves out further states, from +6.0 up."]}}